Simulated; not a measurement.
{"formula": "Y2Mg2Cu15", "space_group": "R-3m", "property": "plasma frequency and Fermi velocity", "method": {"name": "r²SCAN", "program": "The DFT code and BoltzTraP2 26.3.1", "known_error": "In our tests on 28 metals, its plasma frequencies missed the measured ones by 13% in the median and were mostly too high, most of all in the magnets Fe and FeSn, at 1.7 and 2.6 times the measured."}, "notes": ["BoltzTraP2 interpolated the bands from 16243 irreducible k-points. The sums over the Fermi surface are at 300 K, without spin–orbit coupling. The plasma frequency is Drude's, unscreened. All electrons are taken to have one mean free path λ, which isn't calculated. Correlations that make electrons heavier are left out."], "structure": {"cell": {"a": 8.549, "c": 12.64}, "sites": [["Y", "6c", 0, 0, 0.3524], ["Mg", "6c", 0, 0, 0.1045], ["Cu", "9d", 0.5, 0, 0.5], ["Cu", "18f", 0.3005, 0, 0], ["Cu", "18h", 0.1648, 0.8352, 0.4876]], "relaxed_in": "r²SCAN", "starting_structure": "a calculated one from the Alexandria database"}, "values": {"plasma_frequency_eV": 4.95, "rms_fermi_velocity_1e5_m_per_s": 5.2, "resistivity_times_mean_free_path_1e-16_ohm_m2": 11.2, "lowest_plasma_frequency_eV": 4.91, "highest_plasma_frequency_eV": 4.98, "resistivity_times_mean_free_path_along_best_axis_1e-16_ohm_m2": 11.0, "resistivity_times_mean_free_path_along_worst_axis_1e-16_ohm_m2": 11.5}, "ground_state": {"method": "r²SCAN", "program": "dft", "energy_above_hull_meV_per_atom": 45, "magnetic_order": "none"}, "notes_on_the_results": {"notes": ["The plasma frequency is 4.98 eV in the ab plane and 4.91 along c, with a root mean square of 4.95. On their own k-mesh, these sums have 0.49 states per eV and atom at the Fermi level.", "The resistivity times λ is 11.0 × 10⁻¹⁶ Ω m² in the ab plane and 11.5 along c, with a harmonic mean of 11.2."]}, "run_times": {"this_property": ["r²SCAN single point with band energies, 58 runs (19 atoms, 175 k-points): from 25 s (bands at 44 k-points) to 3.0 min (bands at 493 k-points) on 16 vCPUs, summing to 82 min.", "BoltzTraP2, band interpolation and Boltzmann transport, 5 runs (19 atoms, 9 bands): from 6 s (44 irreducible k-points) to 22 s (1,794 irreducible k-points) on 4 vCPUs (Intel Xeon), summing to 51 s.", "BoltzTraP2, band interpolation and Boltzmann transport, 2 runs (19 atoms, 9 bands): 86 s (4,879 irreducible k-points) and 19 min (16,243 irreducible k-points) on 32 vCPUs.", "Together these used 33 vCPU-hours."]}}